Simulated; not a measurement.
{"formula": "Ca3Cu3Zn", "space_group": "C2/m", "property": "plasma frequency and Fermi velocity", "method": {"name": "r²SCAN", "program": "The DFT code and BoltzTraP2 26.3.1", "known_error": "In our tests on 28 metals, its plasma frequencies missed the measured ones by 13% in the median and were mostly too high, most of all in the magnets Fe and FeSn, at 1.7 and 2.6 times the measured."}, "notes": ["BoltzTraP2 interpolated the bands from 4591 irreducible k-points. The sums over the Fermi surface are at 300 K, without spin–orbit coupling. The plasma frequency is Drude's, unscreened. All electrons are taken to have one mean free path λ, which isn't calculated. Correlations that make electrons heavier are left out."], "values": {"plasma_frequency_eV": 3.67, "rms_fermi_velocity_1e5_m_per_s": 4.8, "resistivity_times_mean_free_path_1e-16_ohm_m2": 18.9, "lowest_plasma_frequency_eV": 2.77, "highest_plasma_frequency_eV": 4.25, "resistivity_times_mean_free_path_along_best_axis_1e-16_ohm_m2": 15.1, "resistivity_times_mean_free_path_along_worst_axis_1e-16_ohm_m2": 29.2}, "structure": {"cell": {"a": 10.67, "b": 4.251, "c": 14.428, "beta": 110.69}, "sites": [["Ca", "4i", 0.0347, 0, 0.385], ["Ca", "4i", 0.1048, 0, 0.9225], ["Ca", "4i", 0.2529, 0, 0.2331], ["Cu", "4i", 0.3723, 0, 0.4616], ["Cu", "4i", 0.4054, 0, 0.9218], ["Cu", "4i", 0.4436, 0, 0.7653], ["Zn", "4i", 0.2537, 0, 0.5972]], "relaxed_in": "r²SCAN", "starting_structure": "a calculated one from the Alexandria database"}, "ground_state": {"method": "r²SCAN", "program": "dft", "energy_above_hull_meV_per_atom": 13, "magnetic_order": "none"}, "notes_on_the_results": {"notes": ["The plasma frequency is 4.25 eV normal to the ab plane, 3.85 along b and 2.77 along a, with a root mean square of 3.67. On their own k-mesh, these sums have 0.49 states per eV and atom at the Fermi level.", "The resistivity times λ is 15.1 × 10⁻¹⁶ Ω m² at 2° from the normal to the ab plane, 17.2 along b and 29.2 at 2° from a, with a harmonic mean of 18.9.", "The remaining notes are on the crystal's structure and ground state.", "The crystal lies 13 meV per atom above another structure of this formula, one built by analogy with a form of La₃Cu₃Zn, in space group Cmcm."]}, "run_times": {"this_property": ["r²SCAN single point with band energies, 14 runs (14 atoms, 144 k-points): from 17 s (bands at 82 k-points) to 70 s (bands at 918 k-points) on 16 vCPUs (AMD EPYC), summing to 12 min.", "BoltzTraP2, band interpolation and Boltzmann transport, 4 runs (14 atoms, 9 bands): from 5 s (82 irreducible k-points) to 19 s (1,710 irreducible k-points) on 4 vCPUs (AMD EPYC), summing to 38 s.", "BoltzTraP2, band interpolation and Boltzmann transport (14 atoms, 9 bands, 4,591 irreducible k-points): 66 s on 32 vCPUs (AMD EPYC).", "Together these used 3.8 vCPU-hours."]}}